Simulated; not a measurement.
{"material": "Pt₃Sn(111) on HfO₂(210) (polar orthorhombic hafnia structure)", "family": "metal films on oxides and halides", "design": {"metal": "Pt3Sn(111)", "substrate": "o-HfO2(210)"}, "interface": "Pt₃Sn(111) on HfO₂(210) (polar orthorhombic hafnia structure)", "metal_structure": "L1₂", "model": "A clean film on a clean face, at 0 K. It is strained to a common cell with at least six of its atoms to a layer, and never to a smaller one or a multiple of that, even where the two lattices match, so it usually meets the face at many different sites. The work of adhesion is the work to part them, or twice the metal's surface energy if that is less. The contact angle follows from it by the Young–Dupré equation.", "method": "r²SCAN+rVV10 with PAW at 450 eV, in the DFT code. The learned potential PET-MAD searched for the face's reconstruction and the film's placing, and DFT relaxed the lowest that it found, with the ceramic's lower half held and the film's outer layers rigid. There is no dipole correction. Each material's crystal and surface energy, and an insulator's band edges, were calculated once beforehand, and aren't among this design's timed runs.", "check_against_measurements": {"summary": "The work of adhesion was compared with published wetting, mostly read at second hand (Harding 1970, Ogino 1973, Li 1992, Gladkikh 2015, and others). Nearly all is of liquid drops, whose works were divided by 0.78, the median ratio of the liquids' measured tensions to the calculated surface energies. On 46 pairs, changes were 0.73 J/m² off, against 0.84 for predicting none, but changes of substrate alone were no better than predicting none, and Fe, Co and Ni on silica came out about 1 J/m² too low. So the least change is supported only for a change of metal. A single contact angle, fitted to all pairs, does better, at 0.60. Pairs that reacted in the laboratory were left out, though some are allowed here, such as Ti on MgO. The angle was not scored, and the height and the barrier are unchecked. Three pairs that were found later, on Y₂O₃ and BaTiO₃, were missed by 0.4 to 0.6 J/m², and leave those figures nearly as they are. Only 16 of the listed crystals were compared, so the rest are unchecked, as are films of Sb, Bi and compounds.", "properties": {"work of adhesion": {"bar": "missed, with an error in a change of 0.73 J/m² where at most 0.45 was allowed, and 73% of signs right where 80% were needed", "least_change_taken_as_resolved": "0.8 J/m²"}}, "failed": {"a work of adhesion's change between two substrates": "an error in a change of 0.68 J/m², against a bar of 0.45 and 0.60 for predicting no change"}}, "warnings": ["The film is perfectly ordered, and none of its elements is let gather at a face. Its contact angle is only formal."], "work_of_adhesion_J_per_m2": 1.35, "work_to_part_J_per_m2": 1.35, "work_to_part_before_sides_relax_J_per_m2": 1.96, "work_to_part_by_PET_MAD_J_per_m2": 0.81, "given_back_as_sides_relax_J_per_m2": {"film": 0.1, "ceramic": 0.5}, "contact_angle_degrees": 102, "metal_surface_energy_J_per_m2": 1.71, "ceramic_surface_energy_mean_of_both_faces_J_per_m2": 1.91, "first_layer_above_highest_ceramic_atom_angstrom": 2.07, "first_layer_to_nearest_ceramic_atom": {"Pt–O": {"least_angstrom": 2.1, "mean_angstrom": 3.18, "film_atoms": 12, "film_atoms_near_the_least": 2, "near_means_within_angstrom": 0.35}, "Pt–Hf": {"least_angstrom": 2.69, "mean_angstrom": 3.28, "film_atoms": 12, "film_atoms_near_the_least": 5, "near_means_within_angstrom": 0.35}, "Sn–O": {"least_angstrom": 2.08, "mean_angstrom": 2.33, "film_atoms": 4, "film_atoms_near_the_least": 3, "near_means_within_angstrom": 0.35}, "Sn–Hf": {"least_angstrom": 3.08, "mean_angstrom": 3.22, "film_atoms": 4, "film_atoms_near_the_least": 4, "near_means_within_angstrom": 0.35}}, "in_the_top_angstrom_of_a_cell_of_the_bare_face": "4 O and 2 Hf", "area_angstrom2": 114.2, "film_principal_strains": [0.0273, -0.0021], "angle_as_laid_between_film_shortest_in_plane_bond_and_face_shortest_repeat_degrees": 29.3, "k_mesh": [3, 2, 1], "electron_barrier_with_HSE06_edges_eV": 3.31, "ceramic_HSE06_gap_on_its_mesh_eV": 6.14, "barrier_range_over_the_middle_atoms_eV": 1.05, "barrier_definition": "The bulk's HSE06 conduction edge, lined up on the electrostatic potential at the slab's middle atoms, less the slab's r²SCAN+rVV10 Fermi level. The range is the span of those atoms' line-ups. That span is between single sites of a thin, relaxed slab, and isn't the mean's error. In 173 test designs the innermost atoms alone moved the mean by at most about 0.25 eV.", "bulk_HSE06_and_r2SCAN_edges_seconds_on_16_CPUs": 103, "crystals": ["HfO₂ is indexed in Pca21, with a = 5.230 Å, b = 5.018 Å, c = 5.045 Å, as DFT relaxed it. It started from the Materials Project's entry mp-685097, which PET-MAD relaxed first.", "Pt₃Sn is indexed in Pm-3m, with a = 4.010 Å, as DFT relaxed it. It started from the Crystallography Open Database's entry 1523555, which PET-MAD relaxed first."], "structure_relaxed_by_PET_MAD": {"cell_angstrom": [[0.0, 10.09, 0.0], [-11.317, 0.0, 0.0], [0.0, 0.0, 28.845]], "elements": ["O", "O", "Hf", "Hf", "Hf", "Hf", "O", "O", "O", "O", "O", "O", "O", "O", "O", "O", "O", "O", "Hf", "Hf", "Hf", "Hf", "O", "O", "O", "O", "Hf", "Hf", "Hf", "Hf", "O", "O", "O", "O", "O", "O", "O", "O", "O", "O", "O", "O", "Hf", "Hf", "Hf", "Hf", "O", "O", "O", "O", "Hf", "Hf", "Hf", "Hf", "O", "O", "O", "O", "O", "O", "O", "O", "O", "O", "O", "O", "Hf", "Hf", "Hf", "Hf", "O", "O", "O", "O", "Hf", "Hf", "Hf", "Hf", "O", "O", "O", "O", "O", "O", "O", "O", "O", "O", "O", "O", "Hf", "Hf", "Hf", "Hf", "O", "O", "Pt", "Pt", "Pt", "Pt", "Pt", "Pt", "Pt", "Pt", "Pt", "Pt", "Pt", "Pt", "Sn", "Sn", "Sn", "Sn", "Pt", "Pt", "Pt", "Pt", "Pt", "Pt", "Pt", "Pt", "Pt", "Pt", "Pt", "Pt", "Sn", "Sn", "Sn", "Sn", "Pt", "Pt", "Pt", "Pt", "Pt", "Pt", "Pt", "Pt", "Pt", "Pt", "Pt", "Pt", "Sn", "Sn", "Sn", "Sn", "Pt", "Pt", "Pt", "Pt", "Pt", "Pt", "Pt", "Pt", "Pt", "Pt", "Pt", "Pt", "Sn", "Sn", "Sn", "Sn"], "positions_angstrom": [[-1.118, 0.884, 5.508], [-1.118, 5.929, 5.508], [-11.105, 2.067, 6.302], [-11.105, 7.112, 6.302], [-5.376, 0.134, 6.146], [-5.376, 5.179, 6.146], [-6.917, 1.157, 5.5], [-6.917, 6.202, 5.5], [-3.79, 1.349, 6.277], [-3.79, 6.394, 6.277], [-3.675, 3.916, 6.505], [-3.675, 8.96, 6.505], [-9.489, 0.938, 6.467], [-9.489, 5.983, 6.467], [-9.478, 3.449, 6.583], [-9.478, 8.494, 6.583], [-6.132, 3.438, 6.861], [-6.132, 8.482, 6.861], [-7.842, 2.287, 6.874], [-7.842, 7.332, 6.874], [-2.191, 0.112, 7.008], [-2.191, 5.156, 7.008], [-0.951, 3.43, 7.223], [-0.951, 8.475, 7.223], [-5.636, 0.897, 7.959], [-5.636, 5.942, 7.959], [-4.301, 2.605, 7.928], [-4.301, 7.65, 7.928], [-9.731, 9.933, 8.193], [-9.731, 4.888, 8.193], [-0.27, 0.979, 8.012], [-0.27, 6.024, 8.012], [-8.145, 1.214, 8.583], [-8.145, 6.259, 8.583], [-8.065, 3.75, 8.79], [-8.065, 8.795, 8.79], [-2.804, 1.268, 8.686], [-2.804, 6.312, 8.686], [-2.764, 3.77, 8.994], [-2.764, 8.815, 8.994], [-10.512, 3.242, 9.258], [-10.512, 8.287, 9.258], [-1.077, 2.526, 9.221], [-1.077, 7.571, 9.221], [-6.578, 0.004, 9.523], [-6.578, 5.049, 9.523], [-5.469, 3.215, 9.529], [-5.469, 8.26, 9.529], [-9.974, 0.7, 10.25], [-9.978, 5.756, 10.235], [-8.838, 2.466, 10.303], [-8.826, 7.509, 10.289], [-2.972, 0.029, 10.574], [-2.984, 5.073, 10.572], [-4.855, 0.748, 10.545], [-4.862, 5.803, 10.562], [-1.316, 1.268, 10.829], [-1.33, 6.319, 10.844], [-1.215, 3.805, 11.054], [-1.219, 8.843, 11.108], [-7.311, 1.221, 11.047], [-7.308, 6.267, 11.043], [-7.223, 3.733, 11.24], [-7.206, 8.79, 11.264], [-3.703, 3.445, 11.717], [-3.723, 8.535, 11.808], [-5.55, 2.456, 11.597], [-5.566, 7.506, 11.617], [-11.019, -0.005, 11.889], [-11.034, 5.042, 11.864], [-9.775, 3.316, 11.894], [-9.739, 8.362, 11.888], [-3.095, 0.892, 12.599], [-3.117, 5.932, 12.63], [-1.89, 2.613, 12.651], [-1.859, 7.634, 12.72], [-7.455, 9.965, 12.9], [-7.465, 4.873, 12.88], [-9.271, 0.83, 12.968], [-9.253, 5.855, 12.923], [-5.86, 1.072, 13.191], [-5.916, 6.131, 13.216], [-5.791, 3.632, 13.331], [-5.799, 8.666, 13.387], [-0.434, 1.314, 13.242], [-0.387, 6.362, 13.254], [-0.344, 3.796, 13.508], [-0.256, 8.817, 13.574], [-8.397, 3.556, 14.206], [-8.371, 8.646, 14.236], [-10.141, 2.502, 13.802], [-10.011, 7.525, 13.767], [-4.254, 9.861, 13.742], [-4.323, 4.874, 13.808], [-2.96, 3.371, 14.234], [-2.917, 8.386, 14.301], [-9.973, 16.286, 16.388], [-18.339, 11.128, 16.497], [-15.572, 15.938, 16.38], [-12.701, 11.101, 16.514], [-12.741, 15.939, 16.516], [-9.835, 11.133, 16.426], [-18.398, 15.983, 16.49], [-15.577, 10.79, 16.354], [-11.08, 13.621, 16.45], [-8.398, 8.696, 16.322], [-16.742, 13.438, 16.526], [-14.036, 8.453, 16.389], [-11.314, 8.657, 16.462], [-8.286, 13.577, 16.288], [-16.976, 8.321, 16.407], [-13.968, 13.473, 16.287], [-9.844, 9.319, 18.728], [-18.304, 14.352, 18.773], [-15.514, 9.292, 18.737], [-12.641, 14.332, 18.788], [-12.707, 9.309, 18.751], [-9.775, 14.457, 18.746], [-18.348, 9.294, 18.719], [-15.453, 14.421, 18.783], [-11.286, 6.821, 18.783], [-8.453, 11.872, 18.787], [-16.903, 6.814, 18.772], [-14.187, 11.867, 18.736], [-11.254, 11.896, 18.667], [-8.452, 6.861, 18.617], [-16.93, 11.827, 18.72], [-14.098, 6.816, 18.658], [-12.68, 7.674, 21.03], [-9.85, 12.719, 21.03], [-18.338, 7.674, 21.03], [-15.509, 12.719, 21.03], [-9.85, 7.674, 21.03], [-18.338, 12.719, 21.03], [-15.509, 7.674, 21.03], [-12.679, 12.719, 21.03], [-11.265, 10.196, 21.03], [-8.436, 15.241, 21.03], [-16.923, 10.196, 21.03], [-14.094, 15.241, 21.03], [-11.265, 15.241, 21.03], [-8.436, 10.196, 21.03], [-16.923, 15.241, 21.03], [-14.094, 10.196, 21.03], [-9.85, 16.082, 23.345], [-18.338, 11.037, 23.345], [-15.509, 16.082, 23.345], [-12.679, 11.037, 23.345], [-12.679, 16.082, 23.345], [-9.85, 11.037, 23.345], [-18.338, 16.082, 23.345], [-15.509, 11.037, 23.345], [-11.265, 13.56, 23.345], [-8.436, 8.515, 23.345], [-16.923, 13.56, 23.345], [-14.094, 8.515, 23.345], [-11.265, 8.515, 23.345], [-8.436, 13.56, 23.345], [-16.923, 8.515, 23.345], [-14.094, 13.56, 23.345]]}, "structure_relaxed_by_DFT": {"cell_angstrom": [[0.0, 10.09, 0.0], [-11.317, 0.0, 0.0], [0.0, 0.0, 28.845]], "elements": ["O", "O", "Hf", "Hf", "Hf", "Hf", "O", "O", "O", "O", "O", "O", "O", "O", "O", "O", "O", "O", "Hf", "Hf", "Hf", "Hf", "O", "O", "O", "O", "Hf", "Hf", "Hf", "Hf", "O", "O", "O", "O", "O", "O", "O", "O", "O", "O", "O", "O", "Hf", "Hf", "Hf", "Hf", "O", "O", "O", "O", "Hf", "Hf", "Hf", "Hf", "O", "O", "O", "O", "O", "O", "O", "O", "O", "O", "O", "O", "Hf", "Hf", "Hf", "Hf", "O", "O", "O", "O", "Hf", "Hf", "Hf", "Hf", "O", "O", "O", "O", "O", "O", "O", "O", "O", "O", "O", "O", "Hf", "Hf", "Hf", "Hf", "O", "O", "Pt", "Pt", "Pt", "Pt", "Pt", "Pt", "Pt", "Pt", "Pt", "Pt", "Pt", "Pt", "Sn", "Sn", "Sn", "Sn", "Pt", "Pt", "Pt", "Pt", "Pt", "Pt", "Pt", "Pt", "Pt", "Pt", "Pt", "Pt", "Sn", "Sn", "Sn", "Sn", "Pt", "Pt", "Pt", "Pt", "Pt", "Pt", "Pt", "Pt", "Pt", "Pt", "Pt", "Pt", "Sn", "Sn", "Sn", "Sn", "Pt", "Pt", "Pt", "Pt", "Pt", "Pt", "Pt", "Pt", "Pt", "Pt", "Pt", "Pt", "Sn", "Sn", "Sn", "Sn"], "positions_angstrom": [[-1.118, 0.884, 5.508], [-1.118, 5.929, 5.508], [-11.105, 2.067, 6.302], [-11.105, 7.112, 6.302], [-5.376, 0.134, 6.146], [-5.376, 5.179, 6.146], [-6.917, 1.157, 5.5], [-6.917, 6.202, 5.5], [-3.79, 1.349, 6.277], [-3.79, 6.394, 6.277], [-3.675, 3.916, 6.505], [-3.675, 8.96, 6.505], [-9.489, 0.938, 6.467], [-9.489, 5.983, 6.467], [-9.478, 3.449, 6.583], [-9.478, 8.494, 6.583], [-6.132, 3.438, 6.861], [-6.132, 8.482, 6.861], [-7.842, 2.287, 6.874], [-7.842, 7.332, 6.874], [-2.191, 0.112, 7.008], [-2.191, 5.156, 7.008], [-0.951, 3.43, 7.223], [-0.951, 8.475, 7.223], [-5.636, 0.897, 7.959], [-5.636, 5.942, 7.959], [-4.301, 2.605, 7.928], [-4.301, 7.65, 7.928], [-9.731, 9.933, 8.193], [-9.731, 4.888, 8.193], [-0.27, 0.979, 8.012], [-0.27, 6.024, 8.012], [-8.145, 1.214, 8.583], [-8.145, 6.259, 8.583], [-8.065, 3.75, 8.79], [-8.065, 8.795, 8.79], [-2.804, 1.268, 8.686], [-2.804, 6.312, 8.686], [-2.764, 3.77, 8.994], [-2.764, 8.815, 8.994], [-10.512, 3.242, 9.258], [-10.512, 8.287, 9.258], [-1.077, 2.526, 9.221], [-1.077, 7.571, 9.221], [-6.578, 0.004, 9.523], [-6.578, 5.049, 9.523], [-5.469, 3.215, 9.529], [-5.469, 8.26, 9.529], [-9.966, 0.687, 10.244], [-9.97, 5.751, 10.22], [-8.825, 2.468, 10.29], [-8.821, 7.508, 10.283], [-2.96, 0.028, 10.58], [-2.977, 5.069, 10.562], [-4.848, 0.726, 10.544], [-4.861, 5.788, 10.578], [-1.29, 1.252, 10.808], [-1.322, 6.31, 10.824], [-1.196, 3.802, 11.053], [-1.201, 8.837, 11.174], [-7.305, 1.221, 11.036], [-7.302, 6.268, 11.035], [-7.224, 3.727, 11.226], [-7.213, 8.788, 11.269], [-3.657, 3.385, 11.634], [-3.705, 8.501, 11.763], [-5.518, 2.473, 11.57], [-5.547, 7.526, 11.606], [-10.978, -0.009, 11.867], [-11.018, 5.031, 11.834], [-9.799, 3.286, 11.854], [-9.791, 8.326, 11.869], [-3.065, 0.891, 12.594], [-3.09, 5.922, 12.627], [-1.879, 2.618, 12.642], [-1.866, 7.614, 12.736], [-7.429, 9.99, 12.878], [-7.419, 4.877, 12.848], [-9.256, 0.813, 12.924], [-9.23, 5.799, 12.871], [-5.829, 1.1, 13.145], [-5.891, 6.169, 13.199], [-5.741, 3.667, 13.295], [-5.778, 8.698, 13.407], [-0.421, 1.3, 13.207], [-0.354, 6.374, 13.2], [-0.316, 3.79, 13.537], [-0.191, 8.798, 13.771], [-8.361, 3.536, 14.12], [-8.356, 8.647, 14.149], [-10.124, 2.473, 13.766], [-9.933, 7.437, 13.758], [-4.256, 9.927, 13.758], [-4.324, 4.943, 13.838], [-2.95, 3.432, 14.177], [-2.918, 8.42, 14.258], [-10.071, 16.482, 16.323], [-18.384, 11.231, 16.442], [-15.645, 16.052, 16.331], [-12.757, 11.26, 16.484], [-12.823, 16.058, 16.455], [-9.904, 11.257, 16.359], [-18.55, 16.118, 16.455], [-15.651, 10.844, 16.305], [-11.094, 13.838, 16.288], [-8.449, 8.814, 16.239], [-16.772, 13.489, 16.428], [-14.04, 8.537, 16.341], [-11.387, 8.959, 16.012], [-8.324, 13.669, 16.199], [-17.045, 8.407, 16.303], [-14.022, 13.577, 16.24], [-9.903, 9.336, 18.59], [-18.359, 14.376, 18.652], [-15.53, 9.311, 18.667], [-12.682, 14.318, 18.668], [-12.698, 9.347, 18.616], [-9.837, 14.494, 18.64], [-18.4, 9.332, 18.622], [-15.504, 14.489, 18.694], [-11.362, 6.845, 18.706], [-8.516, 11.882, 18.714], [-16.982, 6.859, 18.675], [-14.273, 11.892, 18.663], [-11.295, 11.932, 18.633], [-8.536, 6.908, 18.616], [-16.992, 11.874, 18.679], [-14.146, 6.872, 18.627], [-12.736, 7.697, 20.937], [-9.907, 12.742, 20.937], [-18.395, 7.697, 20.937], [-15.566, 12.742, 20.937], [-9.907, 7.697, 20.937], [-18.395, 12.742, 20.937], [-15.566, 7.697, 20.937], [-12.736, 12.742, 20.937], [-11.322, 10.219, 20.937], [-8.492, 15.264, 20.937], [-16.98, 10.219, 20.937], [-14.151, 15.264, 20.937], [-11.322, 15.264, 20.937], [-8.492, 10.219, 20.937], [-16.98, 15.264, 20.937], [-14.151, 10.219, 20.937], [-9.907, 16.105, 23.252], [-18.395, 11.06, 23.252], [-15.566, 16.105, 23.252], [-12.736, 11.06, 23.252], [-12.736, 16.105, 23.252], [-9.907, 11.06, 23.252], [-18.395, 16.105, 23.252], [-15.566, 11.06, 23.252], [-11.322, 13.582, 23.252], [-8.492, 8.538, 23.252], [-16.98, 13.582, 23.252], [-14.151, 8.538, 23.252], [-11.322, 8.538, 23.252], [-8.492, 13.582, 23.252], [-16.98, 8.538, 23.252], [-14.151, 13.582, 23.252]]}, "run_times": ["search of a film's placings with PET-MAD (160 atoms): 194 s on 16 vCPUs (AMD EPYC).", "r²SCAN+rVV10 relaxation of a slab, 5 runs (64 to 160 atoms): 92 to 1,110 s each on 16 vCPUs (AMD EPYC, Intel Xeon).", "r²SCAN+rVV10 levels of a slab (160 atoms): 166 s on 16 vCPUs (Intel Xeon)."]}